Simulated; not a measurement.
{"formula": "Ti6AuSb", "space_group": "Pm-3", "property": "plasma frequency and Fermi velocity", "method": {"name": "r²SCAN", "program": "The DFT code and BoltzTraP2 26.3.1", "known_error": "In our tests on 28 metals, its plasma frequencies missed the measured ones by 13% in the median and were mostly too high, most of all in the magnets Fe and FeSn, at 1.7 and 2.6 times the measured."}, "notes": ["BoltzTraP2 interpolated the bands from 980 irreducible k-points. The sums over the Fermi surface are at 300 K, without spin–orbit coupling. The plasma frequency is Drude's, unscreened. All electrons are taken to have one mean free path λ, which isn't calculated. Correlations that make electrons heavier are left out.", "These are the figures of the magnetic order that is given, and can change much with that order."], "caution": "The crystal's structure or ground state is in some doubt; see the notes after the results.", "values": {"plasma_frequency_eV": 2.51, "rms_fermi_velocity_1e5_m_per_s": 2.46, "resistivity_times_mean_free_path_1e-16_ohm_m2": 20.0}, "structure": {"cell": {"a": 5.142}, "sites": [["Ti", "6f", 0.2431, 0, 0.5], ["Au", "1a", 0, 0, 0], ["Sb", "1b", 0.5, 0.5, 0.5]], "relaxed_in": "r²SCAN", "starting_structure": "a calculated one from the Open Quantum Materials Database"}, "ground_state": {"method": "r²SCAN", "program": "dft", "energy_above_hull_meV_per_atom": 1, "magnetic_order": "antiferromagnetic", "kind_of_order_is_decided_in_this_method": false}, "notes_on_the_results": {"notes": ["On their own k-mesh, these sums have 0.68 states per eV and atom at the Fermi level.", "The remaining notes are on the crystal's structure and ground state.", "The magnetic order is undecided, since the lowest states are too close to rank with confidence. Only some starts reach its moments, and DFT often gives such a metal moments that the real one lacks, so this one's may not be real."]}, "run_times": {"this_property": ["r²SCAN single point with band energies, 8 runs (16 atoms, 7×7×7 k-mesh, spin-polarised): from 40 s (bands at 60 k-points) to 1.8 min (bands at 490 k-points) on 16 vCPUs (AMD EPYC), summing to 9.9 min.", "BoltzTraP2, band interpolation and Boltzmann transport, 4 runs (16 atoms, 26 bands): from 6 s (60 irreducible k-points) to 12 s (980 irreducible k-points) on 4 vCPUs (Intel Xeon), summing to 33 s.", "Together these used 2.7 vCPU-hours."]}}